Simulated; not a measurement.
{"formula": "Cu2CdGeTe3S", "space_group": "Cm", "property": "point defect", "of": {"defect": "interstitial H"}, "method": {"name": "HSE06 supercell at one k-point, with the atoms held where r²SCAN+rVV10 left them after a search in PBEsol, and corrected for its size", "program": "VASP 6.6.1, with our DFT code for the band gap and the permittivities, and pydefect 0.10.1 for the correction", "known_error": "Hydrogen's levels were 0.09 eV from measured ones on average in eight semiconductors."}, "notes": ["Charges from +1 to −1 were calculated, in a supercell of 48 atoms whose images lie 11.0 Å apart. There, at one mean-value k-point, away from Γ, VASP relaxed twelve defect structures with PBEsol, and then, with r²SCAN+rVV10, the best at each charge that the defect held. A relaxation stops, often at its first step in the second functional, once it is predicted to gain under 4 meV more in the first or 8 meV in the second, and that gain is counted. One that runs out of steps may have up to 50 meV left. The size correction (after Kumagai and Oba) uses a static permittivity of 12.4 to 13.9 by axis, from our DFT code's perturbation theory with r²SCAN. That functional gives this crystal a direct gap of only 0.28 eV, so the permittivity is a rough one, from a coarse k-mesh that avoids the points of high symmetry.", "Only its likeliest places were calculated, so a lower one may have been missed. Only the nearest neighbours are listed, so longer bonds may be left out.", "A shallow level's depth isn't the hybrid's own, since the model takes its mass and permittivity from the study in r²SCAN.", "The remaining notes are on the crystal's structure and ground state.", "The ground state's two gaps alone don't show whether spin–orbit coupling has inverted the bands.", "r²SCAN+rVV10 puts Cu's and Ag's filled d levels too high, so such a compound's gap is typically 0.6 to 1.1 eV too narrow, and can close."], "values": {"host_band_gap_eV": 0.76, "stable_charges": [1, 0], "transition_levels": [{"charges": "+1/0", "above_valence_band_eV": 0.74, "below_conduction_band_eV": 0.02, "kind": "shallow donor"}]}, "structure": {"cell": {"a": 8.445, "b": 8.477, "c": 7.086, "beta": 125.56}, "sites": [["Cu", "4b", 0, 0.2242, 0], ["Cd", "2a", 0.4713, 0, 0.4572], ["Ge", "2a", 0.0076, 0, 0.4664], ["Te", "2a", 0.6253, 0, 0.1921], ["Te", "4b", 0.1309, 0.2377, 0.7524], ["S", "2a", 0.0962, 0, 0.2144]], "relaxed_in": "r²SCAN+rVV10", "starting_structure": "a calculated one from the Open Quantum Materials Database"}, "ground_state": {"method": "r²SCAN+rVV10", "program": "our DFT code", "energy_above_hull_meV_per_atom": 34, "magnetic_order": "none"}, "notes_on_the_results": {"notes": ["VASP then ran HSE06 on three of the defect's structures and on the perfect cell, with the atoms held. Those are the states that were stable in r²SCAN or might become so, and the hybrid hasn't tested any other charge. The valence-band top is the perfect cell's highest level, moved by r²SCAN's step from its k-point to the true top, and the gap of 0.8 eV is HSE06's by our DFT code. These values leave out spin–orbit coupling, which narrows the ground state's gap by 0.08 eV.", "As the Fermi level rises through the gap, the defect's charge goes from +1 to 0. (+1/0) is shallow: no deeper state of its electron was found, and a hydrogen-like model with a calculated band mass of 0.23 free-electron masses binds it by roughly 0.018 eV. No negative state was found to be stable in the gap (though the crossing (+1/−1) lies only 0.09 eV inside the conduction band).", "Counting from the valence-band top, the study from r²SCAN+rVV10's energies, in the same gap, has (+1/−1) at 0.72 eV.", "At a charge of +1, it has 1 S at 1.37 Å, and one Cu atom has moved 0.8 Å away from it."]}, "run_times": {"this_property": ["Our DFT code, r²SCAN single point, 2 runs (8 atoms): 8 s (48 k-points) and 20 s (200 k-points) on 4 vCPUs (AMD EPYC).", "Our DFT code, r²SCAN single point with band energies (8 atoms, 120 k-points, bands at 172 k-points): 15 s on 16 vCPUs (AMD EPYC).", "Our DFT code, r²SCAN single point with band energies, 2 runs (8 atoms): 13 s (120 k-points, bands at 10 k-points) and 16 s (100 k-points, bands at 4 k-points) on 4 vCPUs.", "Our DFT code, HSE06 single point with band energies, 2 runs (8 atoms, 75 k-points): 62 s (bands at 3 k-points) and 2.4 min (bands at 5 k-points) on 16 vCPUs.", "Our DFT code, HSE06 single point (8 atoms, 75 k-points): 70 s on 16 vCPUs (AMD EPYC).", "Our DFT code, r²SCAN DFPT permittivity and Born charges with their ground state (8 atoms, 45 k-points): 10 min on 4 vCPUs (Intel Xeon 6975P-C).", "Our DFT code, r²SCAN DFPT Γ-point phonons with their ground state (8 atoms, 45 k-points): 47 min on 4 vCPUs (Intel Xeon 6975P-C).", "pydefect, finite-size charge corrections, 14 runs: 2 to 3 s each on 4 vCPUs, summing to 33 s.", "Its runs, timed or not, include those on the perfect crystal, and the semilocal search for the defect's structures."]}}